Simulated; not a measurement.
{"formula": "Sc2WO6", "space_group": "P321", "property": "electronic permittivity and Born charges", "method": {"name": "HSE06 perturbation theory, with the ions held, on the structure from r²SCAN", "program": "dft", "known_error": "In our tests of HSE06 on 19 crystals without moments, the electronic permittivity was typically 2% from the measured one, and at worst 35% too low."}, "notes": ["Those differ slightly, which adds to the error of any difference between the runs, and can by itself fail a check.", "The indices and the reflectance, at normal incidence, hold well below the gap and above the vibrations, and the polarisability is by Clausius and Mossotti's relation. A single permittivity is a mean over directions, and the single index and the reflectance follow from the mean electronic permittivity. The principal indices are listed lowest first, and the birefringence is their spread.", "Tensors have x along a and y in the plane of a and b, and a Born tensor is that of the atom at its site's listed position, with a row for each direction of the field. An element's sites are numbered in the structure's order.", "The structure's stability wasn't tested in HSE06.", "The values leave out spin–orbit coupling.", "The remaining notes are on the crystal's structure and ground state.", "In a wide-gap oxide of Ti, V, Nb, Ta, Mo or W, the gap in r²SCAN is typically 0 to 15% below the measured edge of absorption, by our tests."], "caution": "Some of these results are doubtful; see the notes after them.", "values": {"electronic_permittivity": 4.49, "refractive_index": 2.12, "principal_refractive_indices": [2.065, 2.145, 2.145], "birefringence": 0.08, "reflectance_below_the_gap": 0.129, "electronic_polarisability_Å3_per_formula_unit": 13.5, "electronic_permittivity_tensor": [[4.6, 0, 0], [0, 4.6, 0], [0, 0, 4.26]], "born_charges_e": [{"site": "Sc1", "mean": 4.39, "tensor": [[4.22, 0, 0], [0, 4.39, -0.08], [0, 0.56, 4.55]]}, {"site": "Sc2", "mean": 4.03, "tensor": [[4.42, 0, 0], [0, 4.29, -0.02], [0, 0.77, 3.37]]}, {"site": "W1", "mean": 7.47, "tensor": [[7.75, 0, 0], [0, 7.75, 0], [0, 0, 6.91]]}, {"site": "W2", "mean": 7.54, "tensor": [[8.0, -0.28, 0], [0.28, 8.0, 0], [0, 0, 6.64]]}, {"site": "O1", "mean": -2.66, "tensor": [[-2.07, 0.24, -0.64], [0.12, -3.39, -1.16], [-0.58, -1.17, -2.51]]}, {"site": "O2", "mean": -2.67, "tensor": [[-3.26, -0.53, -0.76], [-0.58, -2.3, -1.13], [-0.75, -1.12, -2.45]]}, {"site": "O3", "mean": -2.64, "tensor": [[-2.05, 0.26, 0.67], [-0.02, -3.5, 1.06], [0.72, 1.18, -2.37]]}]}, "structure": {"cell": {"a": 8.737, "c": 4.773}, "sites": [["Sc", "3e", 0.3665, 0, 0], ["Sc", "3f", 0.7027, 0, 0.5], ["W", "1a", 0, 0, 0], ["W", "2d", "1/3", "2/3", 0.4995], ["O", "6g", 0.0891, 0.2094, 0.2226], ["O", "6g", 0.1245, 0.5805, 0.2746], ["O", "6g", 0.2229, 0.4568, 0.7248]], "relaxed_in": "r²SCAN", "starting_structure": "a guess, made by putting other elements into another crystal's structure, and relaxing or resizing it with learned potentials"}, "ground_state": {"method": "r²SCAN", "program": "dft", "energy_above_hull_meV_per_atom": 0, "magnetic_order": "none"}, "notes_on_the_results": {"notes": ["The field's k-mesh was a little too coarse. So HSE06's response is corrected by two thirds of the change that r²SCAN shows from that mesh to a converged one, since HSE06's electronic permittivity changed by about that share in our tests. Uncorrected, the mean electronic permittivity is 4.44."]}, "run_times": {"this_property": ["HSE06 single point (27 atoms, 9 k-points): 17 s on 16 vCPUs (AMD EPYC).", "HSE06 DFPT permittivity and Born charges with their ground state (27 atoms, 9 k-points): 8.2 min on 16 vCPUs (AMD EPYC).", "r²SCAN DFPT permittivity and Born charges with their ground state (27 atoms, 9 k-points): 2.0 min on 4 vCPUs (AMD EPYC).", "r²SCAN DFPT permittivity and Born charges with their ground state (27 atoms, 36 k-points, further k-points of its own for the field's response): 27 s on 16 vCPUs (AMD EPYC).", "Together these used 2.5 vCPU-hours."]}}